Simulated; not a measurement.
{"subject": "A step of wet etching: the Si–O bond of SiF₃–OSi(OH)₃, attacked in water by HF, with 1 further water molecule", "context": "The cluster is a free molecule that stands for one site of SiO₂, with no lattice to hold it. The etchant is met in dilute HF. Clusters and etchants are crossed systematically, so this needn't be a workable etch, and one step's rate isn't a film's etch rate.", "cluster_smiles": "O[Si](O)(O)[O:2][Si:1](F)(F)F", "etchant_smiles": "[FH:3]", "numbered_atoms": "1 is the centre, 2 leaves it, and 3 or an atom like it attacks. Protons on N, O, S and halogens are free to move, so the names are of the starting forms.", "total_charge": 0, "method": {"search": "A learned potential (OrbMol-v2), with a correction for the solvent that we fitted to DFT, searched at random for the complexes, intermediates and saddles, with protons passing directly or by way of the other molecules. It kept only paths on which the named etchant breaks the named bond, though a water may bind the centre too, and which leave the cluster's other bonds whole. So an attack by another of the molecules, on another bond or on a capping group may be faster. Most of that search ran on a quicker network that we taught to copy the potential, which then refined the lowest. All structures are closed shells, so no path by way of radicals, or of the solid's own electrons and holes, was searched.", "structures_and_vibrations": "B3LYP-D4 in PySCF, in a C-PCM continuum of water with SMD's radii (but at least 2 Å for metals), then converged the lowest candidates, followed each saddle downhill to both its ends by relaxations in short steps, and gave the vibrations, by differences of its forces. Its basis is def2-SVP on H to F, and def2-TZVP on heavier atoms without the main groups' f functions, with diffuse functions on N, chalcogens and halogens. Every structure, vibration and energy here is from DFT or beyond. ", "energies": "Final energies are single points by PySCF, in the def2-TZVPD basis with density fitting, in SMD's continuum of water at 25 °C, with SMD18's radii for Br and I and at least 2 Å for each metal. Elements past Kr have def2's scalar-relativistic core potentials, and there is no other relativity, no spin–orbit coupling and no counterpoise correction. The second continuum is C-PCM, with 1.2 times the van der Waals radii (1.32 Å for H, and at least 2.4 Å for metals) and no surface tensions. The values in a vacuum are on the same structures. There most ions with two or more negative charges don't bind their last electrons, which only the basis holds in. CCSD(T) is a composite estimate of its basis limit in a vacuum, with ωB97M-V's solvation energy added: Hartree–Fock in quadruple zeta, MP2's correlation extrapolated from triple and quadruple zeta (both by PySCF), and Psi4's DLPNO-CCSD(T) less its local MP2 in triple zeta, with its normal cut-offs, but for a tight one on pairs and looser ones on triples. The bases are jun-cc-pV(n+d)Z for H, B to F and Al to Cl, cc-pwCVnZ for the d block, and aug-cc-pwCVnZ less its highest diffuse shell for the heavier p block, with core potentials from Cu on. The d block's outer cores and the heavier p block's d shells are correlated, and other cores are frozen. On 14 small reactions of ours, the local approximation was 0.014 eV (0.6% of their mean size) from canonical CCSD(T) on average, and at most 0.04 eV (3%), and bound every complex a little too weakly.", "charges_and_bond_orders": "Charges, Wiberg's bond orders (both in intrinsic atomic orbitals) and frontier levels are ωB97M-V's in SMD. Atoms are numbered by their lines in that point's own structure, and angles are in degrees.", "free_energies": "A free energy adds to each method's energy the zero-point and thermal terms of a rigid rotor and harmonic oscillator, with Grimme's free-rotor entropy for soft modes, at 1 mol/L. Each state is the lowest arrangement that was found for it, with no symmetry number or entropy of conformers, so values are for one bond. Changes of conformer and of hydrogen bonds, the moves of protons away from an intermediate's centre or within the reactants' and products' complexes, and a metal's uptake of water are all taken to be fast.", "barriers_and_rates": "The barrier is the largest rise in free energy along the path, from the separate reactants, their complex, or any intermediate that is reached before that rise's top. B3LYP-D4, with estimated thermal terms, judges which minima off the path are so reached. But where such a minimum seemed deep enough to raise the barrier, and its way in lay within about 30 kJ/mol of that top, ωB97M-V at 25 °C settles it for all methods. Every method's barrier is along the path that is lowest by ωB97M-V, which needn't be its own lowest. Rates are Eyring's, with no tunnelling or recrossing. The continuum is that of pure water at 25 °C at every temperature, which is a rough stand-in for a hot or concentrated bath, and its own entropy is counted in the energy. Bringing molecules together costs a gas's entropy here, so a barrier from the separate reactants probably grows too fast with temperature, by roughly 15 kJ/mol in 100 K, and these rates give no reliable activation energy."}, "known_errors": "These calculations missed their check against measurements, in every method. On 31 measured rates of molecules in water, ωB97M-V's barriers are 13 kJ/mol (17%) off on average, which is over a hundredfold in rate. It orders 49 of 53 clearly different pairs of molecules' rates rightly, but its differences are about as far off as the measured ones are large. Against 19 etch rates of Si, Ge and their compounds, each taken as one site's barrier, it's 27 kJ/mol (30%) off, and orders only 16 of 21 clear pairs rightly, so it doesn't predict selectivities. Its 22 activation energies are 30 kJ/mol (51%) too low on average. No molecule tested an oxidation, fluoride's attack on Si, or any bond of Si or Ge but Si–O, and nothing tested HfO₂, ZrO₂, a low-k film or any III–V compound but AlN. For Si–O bonds, ωB97M-V's barriers are 13 kJ/mol (19%) too high on average for four methylsiloxanes with H₃O⁺ and OH⁻, but 30 (30%) too low against six etch rates of silica. In our own tests, three new searches in place of the one, with an earlier and less thorough way of following them up, moved 102 barriers by 4 kJ/mol (6%) on average, 13 of them by over 10, and by at most 26. Converging and vibrating the structures again in a triple-zeta basis on every atom moved 21 smaller cases' barriers by 1.2 kJ/mol (1.4%) on average, and by at most 4. The forces leave out the grid's response. Adding it, on a finer grid, moved 34 structures' free energies by 0.3 kJ/mol on average (0.4% of a typical barrier), and by at most 3.", "separate_reactants": {"about": "The zero of every level is the cluster alone at 1 mol/L, and the etchant together with its waters at 1 mol/L, each in the continuum.", "cluster": {"centre": "Si6", "centre's_charge": 2.16, "centre's_neighbours": [{"atoms": "Si6–O5", "group": "O(Si), which leaves", "length_ang": 1.58, "bond_order": 0.79, "charge": -1.03, "hydrogen_bonds_accepted": 0}, {"atoms": "Si6–F7", "group": "F", "length_ang": 1.584, "bond_order": 0.66, "charge": -0.57, "hydrogen_bonds_accepted": 0, "angle_from_the_leaving_atom": 112}, {"atoms": "Si6–F8", "group": "F", "length_ang": 1.582, "bond_order": 0.67, "charge": -0.57, "hydrogen_bonds_accepted": 0, "angle_from_the_leaving_atom": 111}, {"atoms": "Si6–F9", "group": "F", "length_ang": 1.584, "bond_order": 0.66, "charge": -0.57, "hydrogen_bonds_accepted": 0, "angle_from_the_leaving_atom": 112}], "highest_filled_eV": -11.769, "lowest_empty_eV": 0.443, "imaginary_modes_counted_as_real_per_cm": ["36i"]}, "etchant_with_its_waters": {"molecules": "HF + H₂O", "highest_filled_eV": -12.33}}, "mechanism": "associative: the centre takes a new group, and the bond breaks afterwards", "lowest_path_found": [{"point": "the reactants' complex", "molecules": "Si₂H₃O₄F₃ + HF + H₂O", "free_energy_at_25_C_kJ_per_mol": {"ωB97M-V": 24.3, "PBE0-D3(BJ)": 21.3, "r²SCAN-D4": 18.2, "LC-ωPBE-D3(BJ)": 25.8, "CCSD(T)": 28.0, "ωB97M-V in C-PCM": 27.9}, "energy_without_thermal_terms_by_ωB97M-V_kJ_per_mol": -27.9, "centre": "Si6", "centre's_charge": 2.16, "centre's_neighbours": [{"atoms": "Si6–O5", "group": "O(Si), which leaves", "length_ang": 1.578, "bond_order": 0.79, "charge": -1.02, "hydrogen_bonds_accepted": 0}, {"atoms": "Si6–F7", "group": "F", "length_ang": 1.584, "bond_order": 0.66, "charge": -0.56, "hydrogen_bonds_accepted": 0, "angle_from_the_leaving_atom": 112}, {"atoms": "Si6–F8", "group": "F", "length_ang": 1.582, "bond_order": 0.67, "charge": -0.56, "hydrogen_bonds_accepted": 0, "angle_from_the_leaving_atom": 111}, {"atoms": "Si6–F9", "group": "F", "length_ang": 1.583, "bond_order": 0.66, "charge": -0.56, "hydrogen_bonds_accepted": 0, "angle_from_the_leaving_atom": 112}]}, {"point": "saddle 1", "what": "Between the two ends of its descents, Si6–F10 forms and H15 moves from F10 to O11.", "unstable_mode_per_cm": "248i", "that_mode_mostly_changes": ["Si6–F10", "O11–H15", "F10–H15"], "free_energy_at_25_C_kJ_per_mol": {"ωB97M-V": 32.8, "PBE0-D3(BJ)": 33.8, "r²SCAN-D4": 25.3, "LC-ωPBE-D3(BJ)": 35.9, "CCSD(T)": 43.2, "ωB97M-V in C-PCM": 37.9}, "energy_without_thermal_terms_by_ωB97M-V_kJ_per_mol": -15.0, "centre": "Si6", "centre's_charge": 2.1, "centre's_neighbours": [{"atoms": "Si6–O5", "group": "O(Si), which leaves", "length_ang": 1.599, "bond_order": 0.74, "charge": -1.02, "hydrogen_bonds_accepted": 0}, {"atoms": "Si6–F7", "group": "F", "length_ang": 1.592, "bond_order": 0.65, "charge": -0.57, "hydrogen_bonds_accepted": 0, "angle_from_the_leaving_atom": 118}, {"atoms": "Si6–F8", "group": "F", "length_ang": 1.594, "bond_order": 0.65, "charge": -0.57, "hydrogen_bonds_accepted": 0, "angle_from_the_leaving_atom": 119}, {"atoms": "Si6–F9", "group": "F", "length_ang": 1.622, "bond_order": 0.6, "charge": -0.6, "hydrogen_bonds_accepted": 0, "angle_from_the_leaving_atom": 102}, {"atoms": "Si6–F10", "group": "FH", "length_ang": 2.215, "bond_order": 0.21, "charge": -0.56, "hydrogen_bonds_accepted": 0, "angle_from_the_leaving_atom": 83}], "other_changing_bonds": [{"atoms": "F10–H15", "length_ang": 1.113, "bond_order": 0.43}, {"atoms": "O11–H15", "length_ang": 1.241, "bond_order": 0.39}]}, {"point": "intermediate 1", "what": "an adduct", "molecules": "Si₂H₃O₄F₄⁻ + H₃O⁺", "free_energy_at_25_C_kJ_per_mol": {"ωB97M-V": 21.5, "PBE0-D3(BJ)": 23.4, "r²SCAN-D4": 16.0, "LC-ωPBE-D3(BJ)": 23.0, "CCSD(T)": 31.5, "ωB97M-V in C-PCM": 36.0}, "energy_without_thermal_terms_by_ωB97M-V_kJ_per_mol": -38.5, "centre": "Si6", "centre's_charge": 2.07, "centre's_neighbours": [{"atoms": "Si6–O5", "group": "O(Si), which leaves", "length_ang": 1.639, "bond_order": 0.67, "charge": -1.03, "hydrogen_bonds_accepted": 0}, {"atoms": "Si6–F7", "group": "F", "length_ang": 1.675, "bond_order": 0.54, "charge": -0.64, "hydrogen_bonds_accepted": 0, "angle_from_the_leaving_atom": 94}, {"atoms": "Si6–F8", "group": "F", "length_ang": 1.629, "bond_order": 0.61, "charge": -0.6, "hydrogen_bonds_accepted": 0, "angle_from_the_leaving_atom": 120}, {"atoms": "Si6–F9", "group": "F", "length_ang": 1.626, "bond_order": 0.61, "charge": -0.6, "hydrogen_bonds_accepted": 0, "angle_from_the_leaving_atom": 120}, {"atoms": "Si6–F10", "group": "F", "length_ang": 1.751, "bond_order": 0.46, "charge": -0.59, "hydrogen_bonds_accepted": 1, "angle_from_the_leaving_atom": 90}]}, {"point": "saddle 2", "what": "Between the two ends of its descents, H15 moves from O11 to O5.", "unstable_mode_per_cm": "206i", "that_mode_mostly_changes": ["O5–H15", "O11–H15"], "free_energy_at_25_C_kJ_per_mol": {"ωB97M-V": 25.7, "PBE0-D3(BJ)": 28.9, "r²SCAN-D4": 17.6, "LC-ωPBE-D3(BJ)": 27.4, "CCSD(T)": 36.5, "ωB97M-V in C-PCM": 39.8}, "energy_without_thermal_terms_by_ωB97M-V_kJ_per_mol": -21.6, "centre": "Si6", "centre's_charge": 2.08, "centre's_neighbours": [{"atoms": "Si6–O5", "group": "O(Si), which leaves", "length_ang": 1.8, "bond_order": 0.49, "charge": -0.94, "hydrogen_bonds_accepted": 1}, {"atoms": "Si6–F7", "group": "F", "length_ang": 1.629, "bond_order": 0.6, "charge": -0.59, "hydrogen_bonds_accepted": 0, "angle_from_the_leaving_atom": 89}, {"atoms": "Si6–F8", "group": "F", "length_ang": 1.624, "bond_order": 0.61, "charge": -0.59, "hydrogen_bonds_accepted": 0, "angle_from_the_leaving_atom": 88}, {"atoms": "Si6–F9", "group": "F", "length_ang": 1.622, "bond_order": 0.61, "charge": -0.59, "hydrogen_bonds_accepted": 0, "angle_from_the_leaving_atom": 90}, {"atoms": "Si6–F10", "group": "F", "length_ang": 1.664, "bond_order": 0.56, "charge": -0.62, "hydrogen_bonds_accepted": 0, "angle_from_the_leaving_atom": 178}], "other_changing_bonds": [{"atoms": "O5–H15", "length_ang": 1.278, "bond_order": 0.34}, {"atoms": "O11–H15", "length_ang": 1.152, "bond_order": 0.47}]}, {"point": "intermediate 2", "what": "an adduct", "molecules": "Si₂H₄O₄F₄ + H₂O", "free_energy_at_25_C_kJ_per_mol": {"ωB97M-V": 23.5, "PBE0-D3(BJ)": 27.8, "r²SCAN-D4": 17.8, "LC-ωPBE-D3(BJ)": 26.7, "CCSD(T)": 31.3, "ωB97M-V in C-PCM": 30.3}, "energy_without_thermal_terms_by_ωB97M-V_kJ_per_mol": -27.7, "centre": "Si6", "centre's_charge": 2.1, "centre's_neighbours": [{"atoms": "Si6–O5", "group": "OH(Si), which leaves", "length_ang": 1.865, "bond_order": 0.42, "charge": -0.87, "hydrogen_bonds_accepted": 0}, {"atoms": "Si6–F7", "group": "F", "length_ang": 1.612, "bond_order": 0.62, "charge": -0.59, "hydrogen_bonds_accepted": 0, "angle_from_the_leaving_atom": 87}, {"atoms": "Si6–F8", "group": "F", "length_ang": 1.62, "bond_order": 0.6, "charge": -0.58, "hydrogen_bonds_accepted": 0, "angle_from_the_leaving_atom": 86}, {"atoms": "Si6–F9", "group": "F", "length_ang": 1.649, "bond_order": 0.58, "charge": -0.62, "hydrogen_bonds_accepted": 0, "angle_from_the_leaving_atom": 178}, {"atoms": "Si6–F10", "group": "F", "length_ang": 1.612, "bond_order": 0.62, "charge": -0.59, "hydrogen_bonds_accepted": 0, "angle_from_the_leaving_atom": 88}], "imaginary_modes_counted_as_real_per_cm": ["147i"]}, {"point": "held point 1", "what": "No lower saddle was found for this part, in which Si6–O5 breaks. In its place this is the structure relaxed with O5–Si6 held apart, from which DFT falls to the bonded side when it's let go.", "force_left_on_that_bond_eV_per_ang": 0.12, "free_energy_at_25_C_kJ_per_mol": {"ωB97M-V": 36.9, "PBE0-D3(BJ)": 40.6, "r²SCAN-D4": 33.8, "LC-ωPBE-D3(BJ)": 43.5, "CCSD(T)": 36.6, "ωB97M-V in C-PCM": 42.4}, "energy_without_thermal_terms_by_ωB97M-V_kJ_per_mol": -4.9, "centre": "Si6", "centre's_charge": 2.21, "centre's_neighbours": [{"atoms": "Si6–O5", "group": "OH(Si), which leaves", "length_ang": 3.366, "bond_order": 0, "charge": -0.93, "hydrogen_bonds_accepted": 0}, {"atoms": "Si6–F7", "group": "F", "length_ang": 1.57, "bond_order": 0.68, "charge": -0.56, "hydrogen_bonds_accepted": 0, "angle_from_the_leaving_atom": 71}, {"atoms": "Si6–F8", "group": "F", "length_ang": 1.57, "bond_order": 0.68, "charge": -0.56, "hydrogen_bonds_accepted": 0, "angle_from_the_leaving_atom": 71}, {"atoms": "Si6–F9", "group": "F", "length_ang": 1.573, "bond_order": 0.68, "charge": -0.56, "hydrogen_bonds_accepted": 0, "angle_from_the_leaving_atom": 179}, {"atoms": "Si6–F10", "group": "F", "length_ang": 1.573, "bond_order": 0.67, "charge": -0.55, "hydrogen_bonds_accepted": 0, "angle_from_the_leaving_atom": 73}], "other_imaginary_modes_counted_as_real_per_cm": ["4i"]}, {"point": "the products' complex", "molecules": "SiH₂OF₄ + SiH₄O₄", "free_energy_at_25_C_kJ_per_mol": {"ωB97M-V": 29.3, "PBE0-D3(BJ)": 31.5, "r²SCAN-D4": 23.3, "LC-ωPBE-D3(BJ)": 31.9, "CCSD(T)": 36.0, "ωB97M-V in C-PCM": 39.2}, "energy_without_thermal_terms_by_ωB97M-V_kJ_per_mol": -26.8, "centre": "Si6", "centre's_charge": 2.1, "centre's_neighbours": [{"atoms": "Si6–O5", "group": "OH(Si), which leaves", "length_ang": 3.828, "bond_order": 0, "charge": -0.84, "hydrogen_bonds_accepted": 1}, {"atoms": "Si6–F7", "group": "F", "length_ang": 1.616, "bond_order": 0.62, "charge": -0.59, "hydrogen_bonds_accepted": 0}, {"atoms": "Si6–F8", "group": "F", "length_ang": 1.677, "bond_order": 0.52, "charge": -0.6, "hydrogen_bonds_accepted": 1}, {"atoms": "Si6–F9", "group": "F", "length_ang": 1.657, "bond_order": 0.56, "charge": -0.63, "hydrogen_bonds_accepted": 0}, {"atoms": "Si6–F10", "group": "F", "length_ang": 1.616, "bond_order": 0.62, "charge": -0.59, "hydrogen_bonds_accepted": 0}, {"atoms": "Si6–O11", "group": "OH₂", "length_ang": 1.743, "bond_order": 0.53, "charge": -0.69, "hydrogen_bonds_accepted": 0}]}], "barrier": {"at_25_C_kJ_per_mol": {"ωB97M-V": 36.9, "PBE0-D3(BJ)": 40.6, "r²SCAN-D4": 33.8, "LC-ωPBE-D3(BJ)": 43.5, "CCSD(T)": 43.2, "ωB97M-V in C-PCM": 42.4}, "range_over_the_methods_kJ_per_mol": 9.7, "that_range_as_percent_of_ωB97M-V's_barrier": 26, "by_ωB97M-V_it_runs": "from the separate reactants to held point 1", "its_parts_by_ωB97M-V_kJ_per_mol": {"energy_in_a_vacuum": -24.6, "the_continuum": 19.7, "zero_point_energy": 3.5, "thermal_enthalpy": 3.2, "minus_T_times_entropy": 35.1}, "the_same_rise_by_the_structures'_B3LYP-D4_kJ_per_mol": 55.5}, "rates": [{"celsius": 25, "barrier_by_ωB97M-V_kJ_per_mol": 36.9, "log10_of_the_rate_per_second_with_1_mol_per_L_of_etchant": {"ωB97M-V": 6.3, "PBE0-D3(BJ)": 5.7, "r²SCAN-D4": 6.9, "LC-ωPBE-D3(BJ)": 5.2, "CCSD(T)": 5.2, "ωB97M-V in C-PCM": 5.4}, "log10_of_the_dilute_rate_constant_from_the_separate_reactants_by_ωB97M-V_L_per_mol_s": 6.3}, {"celsius": 80, "barrier_by_ωB97M-V_kJ_per_mol": 44.2, "log10_of_the_rate_per_second_with_1_mol_per_L_of_etchant": {"ωB97M-V": 6.3, "PBE0-D3(BJ)": 5.8, "r²SCAN-D4": 6.8, "LC-ωPBE-D3(BJ)": 5.4, "CCSD(T)": 5.2, "ωB97M-V in C-PCM": 5.5}}], "another_path": {"mechanism": "associative: the centre takes a new group, and the bond breaks afterwards", "points": ["the reactants' complex", "saddle 1", "intermediate 1", "saddle 2", "intermediate 2", {"point": "saddle 3", "what": "Between the two ends of its descents, Si6–O11 forms.", "unstable_mode_per_cm": "43i", "that_mode_mostly_changes": ["Si6–O11"], "free_energy_at_25_C_kJ_per_mol": {"ωB97M-V": 43.9, "PBE0-D3(BJ)": 52.5, "r²SCAN-D4": 41.9, "LC-ωPBE-D3(BJ)": 51.3, "CCSD(T)": 52.1, "ωB97M-V in C-PCM": 48.6}, "energy_without_thermal_terms_by_ωB97M-V_kJ_per_mol": -12.2, "centre": "Si6", "centre's_charge": 2.1, "centre's_neighbours": [{"atoms": "Si6–O5", "group": "OH(Si), which leaves", "length_ang": 1.923, "bond_order": 0.38, "charge": -0.82, "hydrogen_bonds_accepted": 0}, {"atoms": "Si6–F7", "group": "F", "length_ang": 1.636, "bond_order": 0.6, "charge": -0.61, "hydrogen_bonds_accepted": 0, "angle_from_the_leaving_atom": 173}, {"atoms": "Si6–F8", "group": "F", "length_ang": 1.604, "bond_order": 0.63, "charge": -0.58, "hydrogen_bonds_accepted": 0, "angle_from_the_leaving_atom": 90}, {"atoms": "Si6–F9", "group": "F", "length_ang": 1.617, "bond_order": 0.6, "charge": -0.57, "hydrogen_bonds_accepted": 0, "angle_from_the_leaving_atom": 83}, {"atoms": "Si6–F10", "group": "F", "length_ang": 1.61, "bond_order": 0.62, "charge": -0.58, "hydrogen_bonds_accepted": 0, "angle_from_the_leaving_atom": 85}, {"atoms": "Si6–O11", "group": "OH₂", "length_ang": 3.113, "bond_order": 0.04, "charge": -0.73, "hydrogen_bonds_accepted": 1, "angle_from_the_leaving_atom": 80}]}, {"point": "intermediate 3", "what": "an adduct", "molecules": "Si₂H₆O₅F₄", "free_energy_at_25_C_kJ_per_mol": {"ωB97M-V": 19.7, "PBE0-D3(BJ)": 32.4, "r²SCAN-D4": 19.7, "LC-ωPBE-D3(BJ)": 25.6, "CCSD(T)": 32.9, "ωB97M-V in C-PCM": 27.6}, "energy_without_thermal_terms_by_ωB97M-V_kJ_per_mol": -45.4, "centre": "Si6", "centre's_charge": 2.03, "centre's_neighbours": [{"atoms": "Si6–O5", "group": "OH(Si), which leaves", "length_ang": 1.991, "bond_order": 0.32, "charge": -0.82, "hydrogen_bonds_accepted": 0}, {"atoms": "Si6–F7", "group": "F", "length_ang": 1.644, "bond_order": 0.57, "charge": -0.62, "hydrogen_bonds_accepted": 0, "angle_from_the_leaving_atom": 175}, {"atoms": "Si6–F8", "group": "F", "length_ang": 1.651, "bond_order": 0.57, "charge": -0.62, "hydrogen_bonds_accepted": 0, "angle_from_the_leaving_atom": 88}, {"atoms": "Si6–F9", "group": "F", "length_ang": 1.663, "bond_order": 0.53, "charge": -0.61, "hydrogen_bonds_accepted": 0, "angle_from_the_leaving_atom": 83}, {"atoms": "Si6–F10", "group": "F", "length_ang": 1.656, "bond_order": 0.55, "charge": -0.62, "hydrogen_bonds_accepted": 0, "angle_from_the_leaving_atom": 85}, {"atoms": "Si6–O11", "group": "OH₂", "length_ang": 1.904, "bond_order": 0.39, "charge": -0.68, "hydrogen_bonds_accepted": 0, "angle_from_the_leaving_atom": 85}]}, {"point": "saddle 4", "what": "Between the two ends of its descents, Si6–O5 breaks.", "unstable_mode_per_cm": "53i", "that_mode_mostly_changes": ["O5–Si6"], "free_energy_at_25_C_kJ_per_mol": {"ωB97M-V": 32.2, "PBE0-D3(BJ)": 39.9, "r²SCAN-D4": 28.7, "LC-ωPBE-D3(BJ)": 38.5, "CCSD(T)": 40.9, "ωB97M-V in C-PCM": 39.2}, "energy_without_thermal_terms_by_ωB97M-V_kJ_per_mol": -29.9, "centre": "Si6", "centre's_charge": 2.09, "centre's_neighbours": [{"atoms": "Si6–O5", "group": "OH(Si), which leaves", "length_ang": 3.002, "bond_order": 0.04, "charge": -0.89, "hydrogen_bonds_accepted": 0}, {"atoms": "Si6–F7", "group": "F", "length_ang": 1.608, "bond_order": 0.62, "charge": -0.59, "hydrogen_bonds_accepted": 0, "angle_from_the_leaving_atom": 170}, {"atoms": "Si6–F8", "group": "F", "length_ang": 1.644, "bond_order": 0.59, "charge": -0.61, "hydrogen_bonds_accepted": 0, "angle_from_the_leaving_atom": 91}, {"atoms": "Si6–F9", "group": "F", "length_ang": 1.627, "bond_order": 0.59, "charge": -0.59, "hydrogen_bonds_accepted": 0, "angle_from_the_leaving_atom": 69}, {"atoms": "Si6–F10", "group": "F", "length_ang": 1.623, "bond_order": 0.61, "charge": -0.59, "hydrogen_bonds_accepted": 0, "angle_from_the_leaving_atom": 72}, {"atoms": "Si6–O11", "group": "OH₂", "length_ang": 1.869, "bond_order": 0.43, "charge": -0.69, "hydrogen_bonds_accepted": 0, "angle_from_the_leaving_atom": 79}]}, "the products' complex"], "barrier_at_25_C_kJ_per_mol": {"ωB97M-V": 43.9, "PBE0-D3(BJ)": 52.5, "r²SCAN-D4": 41.9, "LC-ωPBE-D3(BJ)": 51.3, "CCSD(T)": 52.1, "ωB97M-V in C-PCM": 48.6}}, "net_reaction": {"about": "That bond's reaction with the neutral reagent, between separate molecules in the continuum with no explicit water, each at 1 mol/L but for water, which is pure. Against eight measured equilibria, ωB97M-V's net reactions are 28 kJ/mol (109%) too favourable for the four in which HF replaces a borate's OH, and 6 (47%) off on average for the rest. Against the NBS tables (Wagman et al., J. Phys. Chem. Ref. Data 11, Suppl. 2, 1982), ωB97M-V in SMD hydrates a lone HF 14 kJ/mol (43%) too weakly, and a water 4 kJ/mol (16%) too strongly, which by itself makes the side with HF too high.", "smiles": "F + O[Si](O)(O)O[Si](F)(F)F >> F[Si](F)(F)F + O[Si](O)(O)O", "free_energy_at_25_C_kJ_per_mol": {"ωB97M-V": -12.5, "PBE0-D3(BJ)": -11.0, "r²SCAN-D4": -15.7, "LC-ωPBE-D3(BJ)": -8.5, "CCSD(T)": -12.9, "ωB97M-V in C-PCM": -8.7}, "energy_without_thermal_terms_by_ωB97M-V_kJ_per_mol": -4.9}, "starts_in_the_search": 11998, "doubts": ["Some of these results are doubtful; see the notes after them."], "series": ["Si–OSi(OH)₃, with OH or F on the centre, in which what changes is the number of F groups on the centre", "SiF–OSi(OH)₃, with F or OSi(OH)₃ on the centre, in which what changes is the number of OSi(OH)₃ groups on the centre", "SiF₃ bound to another Si through O, in which what changes is the group that leaves", "SiF₃ bound to a glass's dopant through O, in which what changes is the group that leaves", "MF₃–OM(OH)₃, in which what changes is the element M", "MF₃–OSi(OH)₃, in which what changes is the element M", "SiF₃–OSi(OH)₃ with each etchant"], "structures_ang": {"the separate cluster": ["O -0.281 1.280 1.276", "Si -0.908 -0.029 0.536", "O -2.305 0.234 -0.246", "O -1.263 -1.268 1.523", "O 0.275 -0.456 -0.522", "Si 1.671 -0.263 -1.237", "F 1.926 1.240 -1.670", "F 1.758 -1.148 -2.545", "F 2.882 -0.685 -0.307", "H -0.795 1.749 1.951", "H -2.367 0.950 -0.896", "H -0.592 -1.604 2.136"], "the reactants' complex": ["O 0.464 1.622 0.152", "Si 0.162 0.804 -1.238", "O 0.830 1.456 -2.561", "O -1.414 0.676 -1.586", "O 0.802 -0.674 -0.920", "Si 1.263 -1.902 -0.043", "F 2.088 -1.456 1.233", "F 2.185 -2.878 -0.881", "F 0.036 -2.756 0.478", "F -2.654 -0.344 0.648", "O -0.995 0.417 2.256", "H 0.273 2.573 0.197", "H 1.783 1.626 -2.595", "H -1.999 0.315 -0.886", "H -1.981 -0.068 1.354", "H -0.338 0.891 1.699", "H -0.507 -0.302 2.691"], "saddle 1": ["O 1.424 -0.689 -2.072", "Si -0.013 -0.683 -1.315", "O -1.174 -0.817 -2.443", "O -0.007 -1.894 -0.211", "O -0.242 0.643 -0.403", "Si 0.139 2.055 0.242", "F -1.048 3.041 0.632", "F 1.433 2.145 1.169", "F 0.715 2.874 -1.035", "F -0.628 1.112 2.094", "O -0.225 -1.190 2.369", "H 1.549 -0.165 -2.878", "H -2.110 -0.731 -2.203", "H 0.099 -2.819 -0.483", "H -0.419 0.028 2.237", "H 0.610 -1.343 2.844", "H -0.104 -1.566 1.455"], "intermediate 1": ["O 1.064 -1.846 -1.653", "Si 0.800 -0.308 -1.196", "O 1.846 0.173 0.002", "O 1.025 0.525 -2.573", "O -0.626 -0.040 -0.511", "Si -2.056 -0.407 0.200", "F -2.584 -1.350 -1.080", "F -2.174 -1.681 1.208", "F -3.325 0.593 0.014", "F -1.607 0.554 1.594", "O 0.812 1.062 2.152", "H 1.005 -2.559 -1.000", "H 2.808 0.136 -0.118", "H 0.931 1.490 -2.571", "H -0.175 0.893 1.985", "H 1.314 0.739 1.310", "H 0.943 2.026 2.238"], "saddle 2": ["O 0.960 0.849 2.061", "Si 1.090 0.701 0.443", "O 0.948 2.089 -0.397", "O 2.557 0.066 0.133", "O -0.161 -0.200 -0.160", "Si -0.918 -1.680 0.530", "F 0.555 -2.140 1.051", "F -1.472 -2.014 -0.960", "F -1.839 -0.762 1.499", "F -1.588 -3.081 1.129", "O -1.118 0.599 -2.246", "H 0.134 1.175 2.450", "H 1.629 2.773 -0.322", "H 2.848 -0.717 0.624", "H -0.676 0.225 -1.251", "H -2.092 0.588 -2.199", "H -0.857 1.529 -2.385"], "intermediate 2": ["O -0.624 -0.198 -2.226", "Si 0.287 0.664 -1.194", "O 1.888 0.570 -1.440", "O -0.006 2.258 -1.181", "O -0.044 -0.041 0.293", "Si -1.679 -0.343 1.137", "F -0.946 0.061 2.515", "F -2.274 0.778 0.129", "F -3.142 -0.555 1.868", "F -1.577 -1.883 0.672", "O 1.830 -1.101 1.543", "H -0.704 0.080 -3.152", "H 2.303 -0.283 -1.637", "H -0.909 2.575 -1.027", "H 2.381 -1.661 0.971", "H 2.437 -0.443 1.921", "H 0.779 -0.475 0.807"], "held point 1": ["O 1.315 2.014 -0.528", "Si 0.844 1.103 0.751", "O -0.632 1.513 1.333", "O 1.779 1.348 2.074", "O 0.912 -0.406 0.156", "Si -1.218 -0.556 -2.446", "F -1.331 -1.875 -1.601", "F 0.244 -0.371 -2.988", "F -2.199 -0.656 -3.672", "F -1.636 0.680 -1.569", "O -0.221 -2.428 1.497", "H 1.415 2.969 -0.401", "H -1.391 1.460 0.734", "H 2.728 1.164 2.008", "H 0.077 -2.493 2.418", "H -1.183 -2.317 1.558", "H 0.496 -1.146 0.674"], "the products' complex": ["O 1.701 2.671 0.712", "Si 1.071 1.755 -0.476", "O -0.541 1.820 -0.646", "O 1.809 2.334 -1.801", "O 1.403 0.145 -0.203", "Si -1.775 -1.799 0.682", "F -2.011 -2.062 2.258", "F -1.532 -0.162 0.957", "F -1.820 -3.417 0.332", "F -3.071 -1.492 -0.234", "O -0.173 -1.790 -0.006", "H 1.448 2.503 1.633", "H -1.086 1.216 -0.105", "H 1.572 1.982 -2.672", "H 0.219 -2.603 -0.372", "H 2.306 -0.130 0.026", "H 0.477 -0.971 -0.083"], "saddle 3": ["O -1.530 0.331 -2.154", "Si -0.895 1.072 -0.862", "O -1.648 0.817 0.534", "O -0.821 2.630 -1.300", "O 0.730 0.556 -0.666", "Si 1.425 -1.190 -0.258", "F 1.877 -2.678 0.250", "F 2.209 -1.190 -1.658", "F -0.123 -1.628 -0.426", "F 2.273 -0.431 0.880", "O -0.357 -0.721 2.251", "H -1.728 -0.617 -2.115", "H -1.218 0.252 1.239", "H -0.671 3.318 -0.635", "H -0.060 -0.290 3.068", "H -0.867 -1.493 2.543", "H 1.406 1.260 -0.692"], "intermediate 3": ["O -2.217 1.102 0.759", "Si -1.081 0.018 1.134", "O 0.305 0.642 1.735", "O -1.831 -1.052 2.083", "O -0.476 -0.783 -0.220", "Si 0.641 -0.021 -1.682", "F 1.660 0.641 -2.789", "F -0.629 -0.268 -2.708", "F 0.047 1.428 -1.121", "F 1.215 -1.566 -1.846", "O 1.963 0.210 -0.331", "H -2.007 1.783 0.100", "H 0.303 1.404 2.336", "H -1.333 -1.741 2.550", "H 2.563 -0.544 -0.196", "H 1.599 0.463 0.558", "H -0.721 -1.715 -0.362"], "saddle 4": ["O -2.201 1.042 0.861", "Si -1.165 -0.142 1.282", "O 0.355 0.405 1.628", "O -1.897 -0.806 2.574", "O -0.810 -1.183 0.075", "Si 0.944 0.130 -1.978", "F 2.045 0.895 -2.865", "F -0.147 -0.188 -3.165", "F -0.060 1.212 -1.294", "F 1.370 -1.433 -1.879", "O 1.948 0.387 -0.422", "H -1.988 1.559 0.068", "H 0.484 1.081 2.312", "H -1.471 -1.542 3.039", "H 2.698 -0.217 -0.278", "H 1.419 0.438 0.441", "H -1.525 -1.635 -0.397"]}, "notes_on_the_results": {"doubts": ["For intermediate 2: a further imaginary mode of 147i cm⁻¹ remained, though it was pushed along that mode and relaxed again.", "The highest point of the climb is held point 1, and no saddle, so the barrier is only a rough one."]}, "run_times": ["search by a learned potential (OrbMol-v2) plus a model of solvation, 2 runs (12 to 17 atoms): 83 to 1,100 s each on 16 vCPUs (AMD EPYC, Intel Xeon).", "convergence of saddles, with the descents to their ends, by B3LYP-D4 in C-PCM water, in PySCF, 5 runs (17 atoms): 266 to 516 s each on 8 vCPUs (AMD EPYC, Intel Xeon).", "relaxation of the lowest candidates by B3LYP-D4 in C-PCM water, in PySCF, 7 runs (17 atoms): 63 to 438 s each on 8 vCPUs (AMD EPYC, Intel Xeon).", "vibrations by B3LYP-D4 in C-PCM water, in PySCF, 11 runs (12 to 17 atoms): 113 to 392 s each on 16 vCPUs (AMD EPYC, Intel Xeon).", "relaxation of the lowest candidates by B3LYP-D4 in C-PCM water, in PySCF, 5 runs (2 to 12 atoms): 12 to 435 s each on 4 vCPUs (AMD EPYC, Intel Xeon).", "search by a learned potential (OrbMol-v2) plus a model of solvation, 4 runs (2 to 9 atoms): 11 to 243 s each on 4 vCPUs (AMD EPYC, Intel Xeon).", "vibrations by B3LYP-D4 in C-PCM water, in PySCF, 4 runs (2 to 9 atoms): 7 to 62 s each on 4 vCPUs (AMD EPYC).", "def2-TZVPD single points in PySCF, in four functionals in SMD water, and in ωB97M-V also in C-PCM and a vacuum, 15 runs (2 to 17 atoms): 11 to 526 s each on 4 vCPUs (AMD EPYC, Intel Xeon)."]}